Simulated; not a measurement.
{"formula": "CaMg2Sb2", "space_group": "P-3m1", "property": "spin–orbit splittings at the band edges", "method": {"name": "r²SCAN with spin–orbit coupling", "program": "dft", "known_error": "In our tests on 11 semiconductors with no atom heavier than tellurium, r²SCAN's split-off energies were typically 5% under the measured ones (in Carrier and Wei, arXiv:cond-mat/0403409), while its gaps are usually too narrow, and its spin splittings have had only one test against measurement (Sakano et al., arXiv:1205.3005)."}, "notes": ["The bands, and so the gap, were made self-consistent with spin–orbit coupling, with no atom moved.", "The crystal has an inversion, which with time reversal keeps every level twofold, so no band's spins are split.", "The remaining notes are on the crystal's structure and ground state.", "Without spin–orbit coupling, a narrow gap in r²SCAN+rVV10 of a compound of Sb, Te, Hg or Tl can be too wide as well as too narrow.", "With spin–orbit coupling a gap in r²SCAN+rVV10 is usually too narrow, so it needn't be nearer the real one than the gap without."], "values": {"r²SCAN_gap_without_the_coupling_eV": 1.16, "r²SCAN_gap_with_the_coupling_eV": 1.0, "valence_top_at": "Γ", "conduction_bottom_at": "M", "valence_split_off_energy_eV": 0.66, "valence_spin_splitting_meV": 0, "valence_spin_splitting_coefficient_α_eV_Å": 0, "conduction_spin_splitting_meV": 0, "conduction_spin_splitting_coefficient_α_eV_Å": 0}, "structure": {"cell": {"a": 4.648, "c": 7.523}, "sites": [["Ca", "1a", 0, 0, 0], ["Mg", "2d", "1/3", "2/3", 0.3687], ["Sb", "2d", "1/3", "2/3", 0.7549]], "relaxed_in": "r²SCAN+rVV10", "starting_structure": "a measured one from the Crystallography Open Database"}, "ground_state": {"method": "r²SCAN+rVV10", "program": "dft", "energy_above_hull_meV_per_atom": 0, "magnetic_order": "none"}, "notes_on_the_results": {"notes": ["Without the coupling, the valence edge at Γ has three levels within 165 meV. With it, the second pair of levels there lies 120 meV lower than the first, and the third 731 meV lower. That fits one threefold level which the crystal field has split, with a split-off energy of 658 meV, though the levels' orbitals weren't examined.", "Without the coupling, the conduction edge isn't a threefold level that lies clear of the other bands, so it gets no split-off energy."]}, "run_times": {"this_property": ["r²SCAN single point, 2 runs (5 atoms): 1 s (75 k-points) and 7 s (320 k-points) on 4 vCPUs.", "r²SCAN single point with band energies, 2 runs (5 atoms, 75 k-points): 5 s (bands at 21 k-points) and 7 s (bands at 68 k-points) on 4 vCPUs.", "r²SCAN+SOC single point with band energies (5 atoms, 75 k-points, with a search for the band edges): 32 s on 16 vCPUs (Intel Xeon).", "Together these used 9.9 vCPU-minutes."]}}